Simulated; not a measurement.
{"formula": "Sr2In2O5", "space_group": "Ima2", "property": "vacancy", "of": {"defect": "O vacancy", "site": ["O", "8c", 0.1385, 0.0782, 0.4436], "charge": 0}, "method": {"name": "r²SCAN supercell, relaxed in a fixed cell", "program": "dft", "known_error": "In 25 pure metals the vacancy's energy was 0.3 eV from the measured one on average and up to 1.1 eV off, and O's in twelve oxides 0.8 eV and up to 1.9; no alloy or metallic compound was checked, and of magnetic compounds only two oxides, whose O vacancies were 0.3 and 0.9 eV too high."}, "notes": ["It is in a supercell of 90 atoms that repeats every 12.2 Å.", "In the compound the chemical potential of O is at most its element's, and wherever it is lower, the vacancy costs less by as much.", "Only the neutral defect was calculated, though in a crystal with a gap a charged one may cost less.", "An element's sites are numbered in the order in which the structure lists them.", "The remaining notes are on the crystal's structure and ground state.", "The gap of an oxide of Zn, Cd, In or tetravalent Sn in r²SCAN is often half the real one."], "structure": {"cell": {"a": 15.862, "b": 6.066, "c": 5.837}, "sites": [["Sr", "8c", 0.107, 0.025, 0], ["In", "4a", 0, 0, 0.4866], ["In", "4b", 0.25, 0.5634, 0.028], ["O", "4b", 0.25, 0.6178, 0.3858], ["O", "8c", 0.0161, 0.7442, 0.2403], ["O", "8c", 0.1385, 0.0782, 0.4436]], "relaxed_in": "r²SCAN", "starting_structure": "a measured one from the Crystallography Open Database"}, "values": {"formation_energy_with_its_atom_put_in_its_element_eV": 3.4, "the_same_with_no_atom_moved_eV": 4.05, "element_as": "O₂ molecules", "change_of_net_moment_muB": 0.0}, "ground_state": {"method": "r²SCAN", "program": "dft", "energy_above_hull_meV_per_atom": 46, "magnetic_order": "none"}, "notes_on_the_results": {"notes": ["Of the sites that DFT relaxed, the cheapest is O3.", "Relaxing moves the nearest atoms: 2 In by between 0.28 Å inwards and 0.14 Å outwards.", "The crystal's gap in r²SCAN is 1.47 eV, and the vacancy leaves 2.0 electrons in it, about 0.3 eV above the valence band.", "A learned potential (PET-OMat) gave DFT its first guesses, and found no other low minimum by pushing the atoms around this vacancy. From the undistorted crystal, DFT reached the same energy. Also relaxed: O1, 0.52 eV higher (its largest move is In's 0.33 Å and its shortest new contact is In–In at 3.08 Å); O2, 1.14 eV higher (its largest move is In's 0.18 Å and its highest filled level lies about 1.2 eV above the valence band)."]}, "run_times": {"this_property": ["The learned potential PET-OMat, relaxations of a supercell with a vacancy (89 atoms, 3 defect positions): 66 s on 16 vCPUs (AMD EPYC).", "r²SCAN relaxation in a fixed cell, 6 runs (4 k-points): from 29 s (90 atoms, 4 steps) to 47 s (89 atoms, 7 steps) on 16 vCPUs (AMD EPYC), summing to 3.5 min.", "r²SCAN single point, 14 runs (89 atoms): from 21 s (4 k-points) to 66 s (16 k-points) on 16 vCPUs (AMD EPYC), summing to 8.2 min.", "r²SCAN single point, 2 runs (18 atoms): 15 s (20 k-points) and 30 s (80 k-points) on 4 vCPUs (AMD EPYC).", "Together these used 3.5 vCPU-hours.", "Its runs, timed or not, include those on the perfect crystal, but not any shared ones behind its element's energy."]}}